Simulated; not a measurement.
{"formula": "Ta2O5", "space_group": "C2/c", "property": "a dopant's or impurity's charge states, levels and formation energy", "of": {"defect": "Ge on Ta's site"}, "series": ["Guests on Ta's site in Ta2O5 (C2/c)", "Ge on Ta's site in different crystals"], "results": {"r²SCAN": {"method": {"name": "r²SCAN supercell at one k-point, searched from several starting structures in PBEsol, corrected for its size, and set against HSE06's band edges, with the energies of the states that are stable or nearly so from a larger supercell of 168 atoms", "program": "VASP 6.6.1 for the supercells and the alignment of the band edges, and our DFT code for the host's permittivities, gap in HSE06 and competing phases, with our own scripts for the search, the relaxations and the size correction", "known_error": "As it's run here, 23 levels of single acceptors were 0.20 eV from measured ones on average, or 48% of their mean depth, and mostly too deep. It gave no value for 1 more, which may be the harder ones. The tests of the method as it's run here weren't blind: the calculation, and our rules for which values count, were refined after results on those cases had been seen, though nothing was fitted to them. With earlier builds and no larger supercell, a blind test missed our pass mark on 15 acceptors, whose depths were 0.20 eV from measured ones on average (75% of the mean depth), and mostly too large. Formation energies were checked only for 8 interstitial 3d metals in Si, and were 0.43 eV (16%) from measured ones on average, and mostly too low.", "formation_energies": "They are VASP's, all raised by 0.11 eV, which is our DFT code's difference from it on single points at a charge of −1, each with its own elements. That is because VASP's PAW files here are lighter."}, "values": {"host_band_gap_in_HSE06_eV": 4.74, "stable_charges": [1, 0, -1, -3], "further_charges_may_be_stable": true, "transition_levels": [{"charges": "+1/0", "above_valence_band_eV": 0.55, "below_conduction_band_eV": 4.19}, {"charges": "0/-1", "above_valence_band_eV": 1.04, "below_conduction_band_eV": 3.7}, {"charges": "-1/-3", "above_valence_band_eV": 4.41, "below_conduction_band_eV": 0.33}], "formation_energy_with_fermi_level_at_valence_band_top_eV": {"+1": 1.89, "0": 2.44, "-1": 3.48, "-3": 12.3}, "formation_energy_with_fermi_level_in_mid_gap_eV": 1.11, "growth_for_these_energies": {"favours_the_defect": "most", "chemical_potentials_from_elements_at_0_K_eV": {"Ge": -3.25, "Ta": -8.07}, "in_equilibrium_with": ["O₂ gas at 1000 K and 1 bar", "solid GeO₂ from the Materials Project"]}, "unpaired_electrons": {"+1": 0, "0": 1, "-1": 0, "-3": 0}, "capture_of_a_carrier": {"charge_before": 0, "captures": "electron", "zero_phonon_line_eV": 3.7, "relaxation_energy_eV": 1.45, "mean_phonon_energy_meV": 49, "huang_rhys_factor": 29.3, "classical_barrier_to_nonradiative_capture_eV": 0.88, "emission_peak_if_radiative_eV": 2.25, "emission_width_at_300_K_eV": 0.73}}, "bader_charges": {"method": "Bader's partition of r²SCAN's density in our DFT code, on VASP's structures and spins, in units of e. They are usually much smaller than formal charges.", "by_the_cell's_charge": {"+1": {"guest": 2.58, "atom_that_it_replaces": 3.05, "nearest_neighbours": [{"element": "O", "count": 6, "mean_charge": -1.06, "in_the_perfect_crystal": -1.23}]}, "0": {"guest": 2.59, "atom_that_it_replaces": 3.05, "nearest_neighbours": [{"element": "O", "count": 6, "mean_charge": -1.16, "in_the_perfect_crystal": -1.23}]}, "−1": {"guest": 2.58, "atom_that_it_replaces": 3.05, "nearest_neighbours": [{"element": "O", "count": 6, "mean_charge": -1.24, "in_the_perfect_crystal": -1.23}]}, "−3": {"guest": 1.58, "atom_that_it_replaces": 3.05, "nearest_neighbours": [{"element": "O", "count": 4, "mean_charge": -1.17, "in_the_perfect_crystal": -1.2}]}}}, "second_code": {"method": "Our DFT code repeated the stable states in r²SCAN as single points on VASP's structures and spins, with its own PAW files and its own energies of the elements. It then searched each for a lower electronic state, with the spin free and the atoms held. The structures, the band edges, any change in a larger supercell and any hydrogen-like estimate are taken from the first calculation, so those aren't checked.", "levels_above_valence_band": {"(+1/0)": {"VASP_eV": 0.55, "dft_eV": 0.62, "difference_as_percent_of_the_gap": 1.5}, "(0/−1)": {"VASP_eV": 1.04, "dft_eV": 1.04, "difference_as_percent_of_the_gap": 0.1}}, "formation_energy_from_the_elements_in_mid_gap": {"VASP_eV": 5.82, "dft_eV": 5.92, "difference_as_percent": 1.8}, "search_by_charge": {"+1": "It found no state more than 0.05 eV lower.", "0": "It found no state more than 0.05 eV lower.", "−1": "It found no state more than 0.05 eV lower.", "−3": "It found no state more than 0.05 eV lower."}}, "g0w0": {"method": "Our DFT code ran G₀W₀ from r²SCAN, without spin–orbit coupling, on the host's own cell, with a k-mesh of 3×3×3, and on the defect's closed shells, with the supercell's 70 sites and one k-point. A closed shell's quasiparticle gives the level with the atoms held, and our own code corrects that for the cell's size, taking its charge as a point. VASP's energy of the relaxation that follows is added where an electron leaves, and subtracted where one arrives. A level that takes several electrons at once is the mean of its steps. These levels weren't converged in the cell's size or checked against measurements, and a d or f level can depend strongly on the functional from which G₀W₀ starts.", "host's_gap_eV": 4.9, "levels": {"(+1/0)": {"r²SCAN's_level_as_percent_of_HSE06's_gap": 12, "G₀W₀'s_level_above_its_valence_band_eV": 0.87, "as_percent_of_its_gap": 18, "steps": [{"from_charge": 1, "to_charge": 0, "G₀W₀'s_level_with_the_atoms_held_eV": 4.65, "r²SCAN's_relaxation_energy_eV": 3.72, "change_in_a_larger_supercell_eV": -0.06}]}, "(0/−1)": {"r²SCAN's_level_as_percent_of_HSE06's_gap": 22, "G₀W₀'s_level_above_its_valence_band_eV": 0.6, "as_percent_of_its_gap": 12, "steps": [{"from_charge": -1, "to_charge": 0, "G₀W₀'s_level_with_the_atoms_held_eV": 0.04, "r²SCAN's_relaxation_energy_eV": 0.53, "change_in_a_larger_supercell_eV": 0.02}]}}}}, "HSE06": {"method": {"name": "HSE06 supercell at one k-point, with the atoms relaxed from where r²SCAN left them after a search in PBEsol, and corrected for its size, with r²SCAN's changes of energy in a larger supercell of 168 atoms", "program": "Our DFT code, after the semilocal runs in VASP 6.6.1, with our own scripts for the search, the relaxations and the size correction", "known_error": "As it's run here, 22 levels of single acceptors were 0.12 eV from measured ones on average, or 29% of their mean depth. It gave no value for 2 more, which may be the harder ones. The tests of the method as it's run here weren't blind: the calculation, and our rules for which values count, were refined after results on those cases had been seen, though nothing was fitted to them."}, "values": {"host_band_gap_eV": 4.75, "stable_charges": null, "transition_levels": [{"charges": "+1/0", "above_valence_band_eV": null, "below_conduction_band_eV": null}, {"charges": "0/-1", "above_valence_band_eV": null, "below_conduction_band_eV": null}, {"charges": "-1/-3", "above_valence_band_eV": null, "below_conduction_band_eV": null}]}}, "DD-RSH-CAM": {"method": {"name": "DD-RSH-CAM supercell at one k-point, with the atoms relaxed from where r²SCAN left them after a search in PBEsol, and from its own state with a further hole, and corrected for its size, with r²SCAN's changes of energy in a larger supercell of 168 atoms", "program": "Our DFT code, after the semilocal runs in VASP 6.6.1, with our own scripts for the search, the relaxations and the size correction", "known_error": "As it's run here, 20 levels of single acceptors were 0.53 eV from measured ones on average, or 122% of their mean depth, and mostly too deep. We count that as a miss. It gave no value for 4 more, which may be the harder ones. The tests of the method as it's run here weren't blind: the calculation, and our rules for which values count, were refined after results on those cases had been seen, though nothing was fitted to them."}, "values": {"host_band_gap_eV": 5.64, "stable_charges": null, "transition_levels": [{"charges": "+1/0", "above_valence_band_eV": null, "below_conduction_band_eV": null}, {"charges": "0/-1", "above_valence_band_eV": null, "below_conduction_band_eV": null}, {"charges": "-1/-3", "above_valence_band_eV": null, "below_conduction_band_eV": null}]}}}, "agreement": "This defect has settled charges or levels only in r²SCAN, so no other functional confirms them. At a charge of +1 their spins differ, with a net moment of 0 μB in r²SCAN, 0 μB in HSE06 and 2 μB in DD-RSH-CAM.", "formation_energy_from_the_elements_in_mid_gap": {"about": "The guest comes from its element at 0 K, and any atom that it replaces returns to its own, so no compound limits their chemical potentials. The Fermi level is in the middle of HSE06's gap, and each method has its own lowest charge there. The elements have r²SCAN's structures and magnetic orders in each method, but for weak moments and moves worth under 0.05 eV, and any change that r²SCAN found in a larger supercell is added in each, unless the notes on HSE06 say otherwise. Unless it's noted otherwise, the r²SCAN and rev-vdW-DF2 values are VASP's, shifted by our DFT code's difference from it on single points in r²SCAN. The HSE06 value comes from the same code and supercells as its levels, with no dispersion forces. The rev-vdW-DF2 value comes from single points in VASP on r²SCAN's structures and spins, at each charge within 0.5 eV of the lowest in r²SCAN. HSE06's and rev-vdW-DF2's formation energies haven't been checked against measurements. HSE06's value rests on elemental Ta, and a hybrid is poorly suited to a metal with partly filled d bands.", "r²SCAN": {"program": "VASP, shifted towards our DFT code", "charge": -1, "energy_eV": 5.92}, "HSE06": {"program": "our DFT code", "charge": -1, "energy_eV": 5.9, "by_charge_with_fermi_level_at_valence_band_top_eV": {"−1": 8.28}}, "rev-vdW-DF2": {"program": "VASP, shifted towards our DFT code", "charge": -1, "energy_eV": 5.59}, "agreement": {"on_the_sign": "they agree", "spread_eV": 0.33, "spread_as_percent_of_the_mean_size": 6}}, "explaining_quantities": {"about": "These are for the first supercell, and the charges that came out stable, except those whose energy is only an estimate. Each functional relaxes from the last one's structure, and stops once it's predicted to gain under 8 meV more (16 in r²SCAN, after its first step), so distances may be a few hundredths of an Å off its own minimum, or still the last one's. One k-point can split bonds that should be equal, by as much as 6% for a soft centre in a narrow gap, and so a splitting of that size doesn't show a real distortion. A guest's move off its site may be false too. Orbitals are Kohn–Sham ones at the supercell's one k-point, which misses the band edges, and count from that functional's own valence-band top with no correction for the cell's charge, so they aren't transition levels. The nearest atoms needn't all be bonded.", "host_band_edges_on_r²SCAN's_structure_with_the_mean_potentials_aligned": {"r²SCAN": {"valence_band_top_eV": 0.0, "conduction_band_bottom_eV": 3.63}, "HSE06": {"valence_band_top_eV": -0.72, "conduction_band_bottom_eV": 4.02}}, "host_static_permittivity_in_r²SCAN_principal_values": [20.1, 29.1, 47.3], "r²SCAN": {"moments_and_shares": "within VASP's atomic spheres", "nearest_atoms_of_the_replaced_atom_Å": {"O": [1.84, 1.91, 1.99, 1.99, 2.13, 2.16]}, "by_charge": {"+1": {"nearest_atoms_Å": {"O": [1.79, 1.82, 1.84, 2.0, 2.0, 2.12]}, "guest_off_its_site_Å": 0.2, "largest_move_of_a_host_atom_Å": 0.7, "the_cell's_moment_μB": 0, "highest_filled_orbital": {"eV": -0.01, "percent_on_the_guest": 0}, "lowest_empty_orbital": {"eV": 3.21, "percent_on_the_guest": 0}}, "0": {"nearest_atoms_Å": {"O": [1.86, 1.9, 1.91, 1.91, 1.92, 1.99]}, "guest_off_its_site_Å": 0.2, "largest_move_of_a_host_atom_Å": 0.15, "the_cell's_moment_μB": 1, "moment_on_the_guest_μB": -0.01, "highest_filled_orbital": {"eV": -0.08, "percent_on_the_guest": 0}, "lowest_empty_orbital": {"eV": 1.06, "percent_on_the_guest": 1}}, "-1": {"nearest_atoms_Å": {"O": [1.83, 1.87, 1.91, 1.94, 2.0, 2.0]}, "guest_off_its_site_Å": 0.12, "largest_move_of_a_host_atom_Å": 0.17, "the_cell's_moment_μB": 0, "highest_filled_orbital": {"eV": -0.04, "percent_on_the_guest": 0}, "lowest_empty_orbital": {"eV": 3.66, "percent_on_the_guest": 3}}, "-3": {"nearest_atoms_Å": {"O": [1.92, 1.99, 2.03, 2.3, 2.42, 2.46]}, "guest_off_its_site_Å": 0.14, "largest_move_of_a_host_atom_Å": 0.24, "the_cell's_moment_μB": 0, "highest_filled_orbital": {"eV": 2.58, "percent_on_the_guest": 36}, "lowest_empty_orbital": {"eV": 3.72, "percent_on_the_guest": 0}}}}, "HSE06": {"moments_and_shares": "Hirshfeld's and Voronoi's, in our DFT code", "nearest_atoms_of_the_replaced_atom_Å": {"O": [1.83, 1.91, 1.98, 1.99, 2.12, 2.15]}, "by_charge": {"+1": {"is_settled": false, "nearest_atoms_Å": {"O": [1.77, 1.8, 1.82, 1.98, 1.99, 2.13]}, "guest_off_its_site_Å": 0.21, "largest_move_of_a_host_atom_Å": 0.72, "the_cell's_moment_μB": 0, "highest_filled_orbital": {"eV": -0.02, "percent_on_the_guest": 0}, "lowest_empty_orbital": {"eV": 4.82, "percent_on_the_guest": 1}}, "0": {"is_settled": false, "nearest_atoms_Å": {"O": [1.86, 1.89, 1.9, 1.91, 1.91, 2.01]}, "guest_off_its_site_Å": 0.2, "largest_move_of_a_host_atom_Å": 0.15, "the_cell's_moment_μB": 1, "moment_on_the_guest_μB": 0.01, "highest_filled_orbital": {"eV": -0.1, "percent_on_the_guest": 0}, "lowest_empty_orbital": {"eV": 2.55, "percent_on_the_guest": 1}}, "-1": {"is_settled": false, "nearest_atoms_Å": {"O": [1.82, 1.86, 1.9, 1.94, 1.99, 2.0]}, "guest_off_its_site_Å": 0.11, "largest_move_of_a_host_atom_Å": 0.17, "the_cell's_moment_μB": 0, "highest_filled_orbital": {"eV": -0.06, "percent_on_the_guest": 0}, "lowest_empty_orbital": {"eV": 4.81, "percent_on_the_guest": 2}}, "-3": {"is_settled": false, "nearest_atoms_Å": {"O": [1.91, 1.99, 2.04, 2.39, 2.52, 2.54]}, "guest_off_its_site_Å": 0.18, "largest_move_of_a_host_atom_Å": 0.3, "the_cell's_moment_μB": 0, "highest_filled_orbital": {"eV": 2.76, "percent_on_the_guest": 38}, "lowest_empty_orbital": {"eV": 4.86, "percent_on_the_guest": 0}}}}, "DD-RSH-CAM": {"moments_and_shares": "Hirshfeld's and Voronoi's, in our DFT code", "nearest_atoms_of_the_replaced_atom_Å": {"O": [1.82, 1.9, 1.98, 1.99, 2.12, 2.14]}, "by_charge": {"+1": {"is_settled": false, "nearest_atoms_Å": {"O": [1.78, 1.82, 1.86, 1.89, 1.95, 2.1]}, "guest_off_its_site_Å": 0.32, "largest_move_of_a_host_atom_Å": 0.16, "the_cell's_moment_μB": 2, "moment_on_the_guest_μB": 0.02, "highest_filled_orbital": {"eV": -0.12, "percent_on_the_guest": 0}, "lowest_empty_orbital": {"eV": 3.7, "percent_on_the_guest": 1}}, "0": {"is_settled": false, "nearest_atoms_Å": {"O": [1.85, 1.87, 1.89, 1.91, 1.91, 1.99]}, "guest_off_its_site_Å": 0.21, "largest_move_of_a_host_atom_Å": 0.16, "the_cell's_moment_μB": 1, "moment_on_the_guest_μB": 0.01, "highest_filled_orbital": {"eV": -0.11, "percent_on_the_guest": 0}, "lowest_empty_orbital": {"eV": 4.22, "percent_on_the_guest": 1}}, "-1": {"is_settled": false, "nearest_atoms_Å": {"O": [1.81, 1.86, 1.89, 1.94, 1.98, 2.0]}, "guest_off_its_site_Å": 0.11, "largest_move_of_a_host_atom_Å": 0.18, "the_cell's_moment_μB": 0, "highest_filled_orbital": {"eV": -0.08, "percent_on_the_guest": 0}, "lowest_empty_orbital": {"eV": 5.71, "percent_on_the_guest": 2}}, "-3": {"is_settled": false, "nearest_atoms_Å": {"O": [1.89, 1.96, 2.01, 2.45, 2.58, 2.58]}, "guest_off_its_site_Å": 0.21, "largest_move_of_a_host_atom_Å": 0.33, "the_cell's_moment_μB": 0, "highest_filled_orbital": {"eV": 3.12, "percent_on_the_guest": 41}, "lowest_empty_orbital": {"eV": 5.76, "percent_on_the_guest": 0}}}}}, "structure": {"host": {"relaxed_in": "r²SCAN", "relaxed_by": "our DFT code", "cell": {"a": 12.823, "b": 4.867, "c": 5.535, "beta": 103.8}, "sites": [["Ta", "8f", 0.1403, 0.2463, 0.2657], ["O", "4e", 0, 0.1033, 0.25], ["O", "8f", 0.1103, 0.4453, 0.9752], ["O", "8f", 0.2049, 0.0705, 0.6276]], "starting_structure": "a calculated one from the Open Quantum Materials Database"}, "defect_in_r²SCAN": {"supercell_vectors_Å": [[6.411, -7.301, 0.028], [-7.755, -2.434, 5.341], [-5.068, -7.301, -5.397]], "the_16_nearest_atoms_from_the_guest_by_charge_Å": {"+1": [["O", -1.72, -0.48, -0.02], ["O", 0.99, -1.34, -0.73], ["O", 0.01, 1.08, -1.49], ["O", 0.31, -0.65, 1.86], ["O", 0.02, 1.73, 1.02], ["O", 1.47, 1.32, 0.78], ["O", 2.82, -1.13, 1.34], ["O", -1.11, -1.5, -2.74], ["Ta", 2.16, 0.21, 2.61], ["O", -0.68, -3.2, 1.15], ["Ta", -3.48, 0.17, -0.17], ["Ta", 0.66, -2.21, -2.67], ["Ta", -0.67, -2.2, 2.69], ["O", -2.89, 1.71, -1.26], ["Ta", 2.86, -2.2, -0.18], ["Ta", 0.6, 2.55, -2.5]], "0": [["O", -1.75, -0.61, -0.23], ["O", -0.71, 1.5, 0.91], ["O", 0.89, -1.43, -0.89], ["O", 0.25, -0.79, 1.72], ["O", -0.07, 0.89, -1.69], ["O", 1.73, 0.9, 0.41], ["Ta", 2.13, 0.09, 2.35], ["O", 2.77, -1.41, 1.25], ["Ta", -3.5, 0.0, -0.35], ["Ta", -0.76, -2.36, 2.5], ["O", -0.78, -3.34, 0.96], ["Ta", -0.75, 2.47, 2.46], ["O", 0.9, 3.36, -0.9], ["O", 2.34, 1.57, -2.25], ["O", -1.22, -1.64, -2.99], ["Ta", 2.73, -2.36, -0.33]], "-1": [["O", -0.06, 0.91, -1.59], ["O", -1.74, -0.68, -0.15], ["O", -0.71, 1.46, 1.01], ["O", 0.91, -1.51, -0.8], ["O", 0.25, -0.84, 1.79], ["O", 1.74, 0.85, 0.49], ["Ta", 2.11, 0.03, 2.44], ["O", 2.78, -1.48, 1.34], ["Ta", -3.49, -0.06, -0.27], ["O", 0.93, 3.31, -0.8], ["O", -1.21, -1.71, -2.88], ["Ta", 0.54, 2.33, -2.67], ["Ta", -0.74, -2.39, 2.57], ["O", -2.96, 1.49, -1.38], ["Ta", -0.77, 2.42, 2.56], ["O", 2.46, 1.56, -2.17]], "-3": [["O", -0.05, 0.91, -1.69], ["O", -1.78, -0.88, -0.11], ["O", -0.67, 1.58, 1.09], ["O", 1.24, -1.76, -0.81], ["O", 2.11, 0.9, 0.76], ["O", 0.49, -0.94, 2.22], ["O", -2.78, 1.46, -1.25], ["O", -0.97, -1.75, -2.74], ["Ta", 2.25, -0.04, 2.55], ["Ta", -3.41, -0.08, -0.16], ["O", 1.13, 3.24, -0.69], ["Ta", 0.72, 2.32, -2.59], ["O", -0.53, -3.41, 1.15], ["Ta", -0.57, 2.39, 2.68], ["O", 2.96, -1.55, 1.46], ["O", 2.62, 1.5, -2.03]]}}}, "notes": {"on all the methods": ["Charges from +1 to −3 were calculated, in a supercell of 70 atoms whose images lie 9.7 Å apart. There, at one mean-value k-point, away from Γ, VASP relaxed 96 defect structures with PBEsol, and then, with r²SCAN, the best at each charge that the defect held. A relaxation stops, often at its first step in the second functional, once it is predicted to gain under 4 meV more in the first or 8 meV in the second (16 after its first step), and that gain is counted. One that runs out of steps may have up to 50 meV left. The size correction (after Kumagai and Oba) uses a static permittivity of 20 to 47 by axis. Of the structures in PBEsol, 32 began from random distortions, at charges of +1, 0, −1 and −3. Where PBEsol left other forms near the best there, the lowest few were relaxed in r²SCAN too. Next, one in PBEsol began from the best structure of a nearby charge. Last, at +1, 16 in PBEsol began with two of the host's O atoms joined. That stage found no clearly lower state that is counted.", "Only the nearest neighbours are listed, so longer bonds may be left out.", "Every value leaves out spin–orbit coupling, which in r²SCAN narrows the host's gap by 0.03 eV (1%).", "The host was relaxed with its symmetry kept. On a coarser k-mesh that both codes took, VASP's gap with the supercell's PAW files differs from our DFT code's in HSE06 by −0.093 eV (−2.0%), and in DD-RSH-CAM by −0.162 eV (−2.9%). The conduction-band bottom is set by our DFT code's gap, so depths below it from VASP's cells would change by as much against VASP's own.", "DD-RSH-CAM's share of exact exchange comes from the electronic permittivity in r²SCAN, and wasn't made self-consistent. Fitted to the screening in the random-phase approximation on r²SCAN's bands, its inverse range is 1.43 Å⁻¹.", "The search can still miss a lower structure. In 91 settled defects of a random sample, twelve further random starting structures at each charge that they held lowered the least energy at some Fermi level by over 0.1 eV in 11, in r²SCAN's first supercell. The median of those falls was 0.4 eV (17% of the gap), and the largest 1.9 eV. Counting unstable charges too, 27 of 424 states fell by over 0.1 eV. This record's values include no such further random structures.", "To scale any error here, 0.1 eV is 2.1% of this crystal's gap in HSE06. The tests and other runs of ours that the methods' notes cite mostly used earlier builds of the programs."], "on r²SCAN": ["Aligned by the mean electrostatic potential, HSE06's valence-band top lies 0.72 eV below r²SCAN's, and its conduction-band bottom 0.39 eV above r²SCAN's, whose gap is 3.63 eV with the supercell's settings. Unless it is said below, a deep level stays put while those edges move, so its depth changes by that edge's shift.", "With r²SCAN, VASP also relaxed the states that are stable or nearly so in a larger supercell, of 168 atoms whose images lie 12.8 Å apart, and corrected them likewise. That changed their energies by +0.08 eV at +1, −0.16 eV at 0, +0.02 eV at 0 with the hole trapped, +0.04 eV at −1 and +0.16 eV at −3. The results include those changes, while the structures and the relaxation that follows a capture are the first cell's. Any other charge takes the change of the nearest one that was repeated without a trapped carrier. Counting from the valence-band top, the first cell alone gave (+1/0) at 0.79 eV; (0/−1) at 0.84 eV; (−1/−3) unsettled at 4.35 eV. A still larger cell might move (+1/0) and (0/−1) by up to as much again, either way. For the charge 0 the larger cell seems to have fallen into a lower form. Relaxed again in r²SCAN from DD-RSH-CAM's structure, the first cell reaches a like one, 0.18 eV below its earlier state. So at that charge r²SCAN's structure, orbitals and any capture are that form's, as are any single points on it, while its energy is still the larger cell's.", "The level (−1/−3) is where those two charges cross, but the charge −2 may be stable between them, since its hole might trap itself in so polar a crystal, and no distortion that would trap it was calculated. The charge of −1 may not be stable at all, since the state at a charge of −2 may lie lower.", "At a charge of −1, it has 6 O at 1.83 to 2.00 Å, where Ta had 6 O at 1.84 to 2.15 Å. At a charge of 0, with one unpaired electron and 74% of the atoms' spin on one O, it has 6 O at 1.86 to 1.99 Å, where Ta had 6 O at 1.84 to 2.15 Å. At a charge of +1, it has 6 O at 1.79 to 2.12 Å, where Ta had 6 O at 1.84 to 2.15 Å, and one O atom has moved 0.7 Å off its site, and two O have formed a bond of 1.53 Å. At a charge of −3, it has 4 O at 1.92 to 2.30 Å, where Ta had 6 O at 1.84 to 2.15 Å (of which 2 O are now 2.42 to 2.46 Å away).", "At a charge of 0 the defect can capture an electron from the conduction-band bottom, which frees 3.70 eV. The atoms then move, by 3.5 amu^½ Å in mass-weighted distance, and give 1.45 eV to phonons, so the emission peaks at 2.25 eV. Of that relaxation, 0.34 eV is the correction for the cell's size, mostly for the ions' polarisation beyond it. The motion and its forces are only those within the cell. By the forces that set off that motion, the phonons' mean energy is 49 meV, and so the Huang–Rhys factor is 29. That makes the band 0.63 eV wide at half its height in the cold, and 0.73 eV at 300 K. The two states' parabolas cross 0.88 eV up, which is the classical barrier to capture without light. Any error in HSE06's gap passes into these energies. Stiff modes rule the phonons' mean energy, so the Huang–Rhys factor is a lower bound. In our tests of an earlier version of this method in GaN, emission peaks were 0.15 to 0.9 eV too low, or 4 to 26% of its gap.", "These further numbers aren't settled. With a calculated band mass of 3.7 free-electron masses, a hydrogen-like model would bind the hole at a charge of −2 by roughly 0.49 eV, though it doesn't hold for so tight an orbit.", "O₂ is taken as no richer than at 1000 K and 1 bar, and all else is at 0 K. With the Fermi level less than 1.26 eV below the conduction-band bottom its energy is below zero, so it would form until it had pushed the Fermi level back.", "The level (+1/0) lies inside r²SCAN's own valence band, and would leave the gap if it moved with that edge to HSE06's. The level (−1/−3) lies inside r²SCAN's own conduction band, and would leave the gap if it moved with that edge to HSE06's. By this method, the last hole at a charge of +1 is bound hardly more deeply, if at all, than one that traps itself in the perfect crystal, which gains 0.50 eV with its self-interaction avoided. So it may belong or pass to the host, and that charge may not be stable. In such a compound of Ta, HSE06's gap may be too wide as well as too narrow, and the levels' depths err with it. The edges' error also passes into the formation energies of charged states, and of those with a shallow or localised carrier.", "The chemical potentials rest on energies at 0 K in r²SCAN, by our DFT code, of the elements, the host and any competing phases, each relaxed within its symmetry and searched for lower magnetic states in small cells. Those phases were picked from lists of known and predicted crystals by earlier calculations and learned potentials' estimates, so one may have been missed. Unmeasured cells that seem to be only the host with a little of the guest weren't counted.", "Between the charges +1 and 0 this Ge's Bader charge changes by only 0.01 e, so the carriers that make that difference probably lie mostly on the host's atoms.", "Between the charges 0 and −1 this Ge's Bader charge changes by only 0.01 e, so the carriers that make that difference probably lie mostly on the host's atoms.", "This Ge has no valence electron left to give once the defect's charge is −1, so at +1 the further holes are on the host's atoms."], "on HSE06": ["Our DFT code then relaxed the perfect cell and five of the defect's structures in HSE06, on the same lattice. The perfect cell's atoms moved by up to 0.04 Å, which gained 0.10 eV, and the defect's structures were given the same moves beforehand. The valence-band top and the gap of 4.75 eV are HSE06's by our DFT code for the crystal's own cell, whose atoms were relaxed likewise, but on a k-mesh and with its symmetry kept. That widened the gap by 0.01 eV.", "At each structure's end our DFT code searched for a lower electronic state, with the net spin free. The atoms were held in that search, so it can miss a state that is lower only once they have moved. For the states that count it found none more than 0.03 eV lower.", "With r²SCAN, VASP also relaxed the states that are stable or nearly so in a larger supercell, of 168 atoms whose images lie 12.8 Å apart, and corrected them likewise. That changed their energies by +0.08 eV at +1, −0.16 eV at 0, +0.04 eV at −1 and +0.16 eV at −3. HSE06 wasn't run in that cell, and its energies at those charges are given the same changes. A still larger cell might move a level by up to as much again, either way. Any other charge takes the change of the nearest one that was repeated without a trapped carrier. Where its own hole is spread and not trapped, that state takes the change of the one without it. An exception is a charge of 0, where HSE06's energy is changed by +0.02 eV instead. There the larger cell seems to have fallen into a lower form that HSE06's cell already has, and whose gain would otherwise count twice. Relaxed in r²SCAN from HSE06's structure, and corrected likewise, the first cell too ends below its earlier energy, by at least the part that is left out.", "As the Fermi level rises through the gap, the defect's charge seems to go from +1 to 0, then −1, then −3. (+1/0) isn't settled, and came out 0.91 eV above the valence-band top and 3.84 eV below the conduction-band bottom. (0/−1) isn't settled, and came out 1.05 eV above the valence-band top and 3.70 eV below the conduction-band bottom. (−1/−3) isn't settled: at a charge of −2, its hole might trap itself in so polar a crystal, and no distortion that would trap it was calculated. Whatever that state's energy, the charges −1 and −3 cross 4.45 eV above the valence-band top and 0.30 eV below the conduction-band bottom. The charge of −1 may not be stable at all, since the state at a charge of −2 may lie lower.", "Counting from the valence-band top, the study from r²SCAN's energies, in HSE06's gap of 4.74 eV on r²SCAN's structure, has (+1/0) at 0.55 eV; (0/−1) at 1.04 eV; (−1/−3) unsettled at 4.41 eV.", "At a charge of −1, it has 6 O at 1.82 to 2.00 Å, where Ta had 6 O at 1.83 to 2.15 Å. At a charge of 0, with one unpaired electron and 84% of the atoms' spin on one O, it has 6 O at 1.86 to 2.01 Å, where Ta had 6 O at 1.83 to 2.15 Å. At a charge of +1, it has 6 O at 1.77 to 2.13 Å, where Ta had 6 O at 1.83 to 2.15 Å, and one O atom has moved 0.7 Å off its site, and two O have formed a bond of 1.48 Å. At a charge of −3, it has 3 O at 1.91 to 2.04 Å, where Ta had 6 O at 1.83 to 2.15 Å (of which 3 O are now 2.39 to 2.54 Å away).", "The defect's own relaxation in HSE06 gained 0.06 eV at +1, 0.47 eV at 0, 0.01 eV at −1 and 0.07 eV at −3.", "The following capture's numbers are only for information, and aren't settled, since its level isn't. At a charge of 0 the defect can capture an electron from the conduction-band bottom, which frees 3.70 eV. The atoms then move, by 3.9 amu^½ Å in mass-weighted distance, and give 1.69 eV to phonons, so the emission peaks at 2.01 eV. Of that relaxation, 0.36 eV is the correction for the cell's size, mostly for the ions' polarisation beyond it. The motion and its forces are only those within the cell. By the forces that set off that motion, the phonons' mean energy is 50 meV, and so the Huang–Rhys factor is 34. That makes the band 0.68 eV wide at half its height in the cold, and 0.79 eV at 300 K. The two states' parabolas cross 0.60 eV up, which is the classical barrier to capture without light. Any error in HSE06's gap passes into these energies.", "In such a compound of Ta, HSE06's gap may be too wide as well as too narrow, and the levels' depths err with it.", "The search can miss holes that are trapped on separate anions, and the hybrid was given a further start for them only where its notes say so, on one choice of atoms. So a state with several holes may lie lower than any here, by some tenths of an eV or more, which would move or add levels on the valence band's side.", "This Ge has no valence electron left to give once the defect's charge is −1, so at +1 the further holes are on the host's atoms."], "on DD-RSH-CAM": ["Our DFT code then relaxed the perfect cell and six of the defect's structures in DD-RSH-CAM, on the same lattice. The perfect cell's atoms moved by up to 0.07 Å, which gained 0.39 eV, and the defect's structures were given the same moves beforehand. The valence-band top and the gap of 5.64 eV are DD-RSH-CAM's by our DFT code for the crystal's own cell, whose atoms were relaxed likewise, but on a k-mesh and with its symmetry kept. That widened the gap by 0.02 eV. DD-RSH-CAM's share of exact exchange falls from 100% at short range to 19% at long range, which is the inverse of the crystal's electronic permittivity, and is half way between at 0.3 Å. Where a band edge is made of d levels whose shell isn't full, DD-RSH-CAM's gap can be far too wide: by 1 to 3 eV in the monoxides from MnO to NiO (Liu et al., 2020, J. Phys.: Condens. Matter 32, 015502). In our tests it is 0.7 eV too wide in TiO₂, whose shell is empty, and in LiCoO₂, whose cobalt has no moment, it is 6.5 eV where HSE06 gives 4.2.", "At each structure's end our DFT code searched for a lower electronic state, with the net spin free. The atoms were held in that search, so it can miss a state that is lower only once they have moved. For the states that count it found none more than 0.03 eV lower.", "At a charge of +1 the defect was also relaxed from this hybrid's state at a charge of 0, with a further hole put on another O nearby, which gave the state that counts, whose gain on relaxing is from there. It takes the larger supercell's change at 0, whatever is said of its own charge.", "With r²SCAN, VASP also relaxed the states that are stable or nearly so in a larger supercell, of 168 atoms whose images lie 12.8 Å apart, and corrected them likewise. That changed their energies by +0.08 eV at +1, −0.16 eV at 0, +0.04 eV at −1 and +0.16 eV at −3. DD-RSH-CAM wasn't run in that cell, and its energies at those charges are given the same changes. A still larger cell might move a level by up to as much again, either way. Any other charge takes the change of the nearest one that was repeated without a trapped carrier. Where its own hole is spread and not trapped, that state takes the change of the one without it. An exception is a charge of 0, where DD-RSH-CAM's energy is changed by +0.02 eV instead. There the larger cell seems to have fallen into a lower form that DD-RSH-CAM's cell already has, and whose gain would otherwise count twice. Relaxed in r²SCAN from DD-RSH-CAM's structure, and corrected likewise, the first cell too ends below its earlier energy, by at least the part that is left out.", "As the Fermi level rises through the gap, the defect's charge seems to go from +1 to 0, then −1, then −3. (+1/0) isn't settled, and came out 1.62 eV above the valence-band top and 4.03 eV below the conduction-band bottom. (0/−1) isn't settled, and came out 1.96 eV above the valence-band top and 3.68 eV below the conduction-band bottom. (−1/−3) isn't settled: at a charge of −2, its hole might trap itself in so polar a crystal, and no distortion that would trap it was calculated. Whatever that state's energy, the charges −1 and −3 cross 5.12 eV above the valence-band top and 0.52 eV below the conduction-band bottom. The charge of −1 may not be stable at all, since the state at a charge of −2 may lie lower.", "Counting from the valence-band top, the study from r²SCAN's energies, in HSE06's gap of 4.7 eV, has (+1/0) at 0.55 eV; (0/−1) at 1.04 eV; (−1/−3) unsettled at 4.41 eV. That puts (+1/0) 4.19 eV and (0/−1) 3.70 eV below HSE06's conduction-band bottom.", "At a charge of −1, it has 6 O at 1.81 to 2.00 Å, where Ta had 6 O at 1.82 to 2.14 Å. At a charge of 0, with one unpaired electron and 87% of the atoms' spin on one O, it has 6 O at 1.85 to 1.99 Å, where Ta had 6 O at 1.82 to 2.14 Å. At a charge of +1, with two unpaired electrons and 87% of the atoms' spin on two O, it has 6 O at 1.78 to 2.10 Å, where Ta had 6 O at 1.82 to 2.14 Å, and lies 0.3 Å off the site. At a charge of −3, it has 3 O at 1.89 to 2.01 Å, where Ta had 6 O at 1.82 to 2.14 Å (of which 3 O are now 2.45 to 2.58 Å away).", "The defect's own relaxation in DD-RSH-CAM gained 1.77 eV at +1, 0.68 eV at 0, 0.02 eV at −1 and 0.15 eV at −3.", "The following capture's numbers are only for information, and aren't settled, since its level isn't. At a charge of 0 the defect can capture an electron from the conduction-band bottom, which frees 3.68 eV. The atoms then move, by 3.9 amu^½ Å in mass-weighted distance, and give 1.80 eV to phonons, so the emission peaks at 1.88 eV. Of that relaxation, 0.38 eV is the correction for the cell's size, mostly for the ions' polarisation beyond it. The motion and its forces are only those within the cell. By the forces that set off that motion, the phonons' mean energy is 52 meV, and so the Huang–Rhys factor is 35. That makes the band 0.72 eV wide at half its height in the cold, and 0.82 eV at 300 K. The two states' parabolas cross 0.49 eV up, which is the classical barrier to capture without light. Any error in DD-RSH-CAM's gap passes into these energies.", "The search can miss holes that are trapped on separate anions, and the hybrid was given a further start for them only where its notes say so, on one choice of atoms. So a state with several holes may lie lower than any here, by some tenths of an eV or more, which would move or add levels on the valence band's side.", "A further hole began with its spin parallel to the others. "]}, "run_times": ["HSE06 single point, with a search for lower states, in our DFT code, 2 runs (70 atoms): 294 to 444 s each on 8 vCPUs (AMD EPYC, Intel Xeon).", "HSE06 relaxation, with a search for lower states, in our DFT code (70 atoms): 16 s on one H200.", "HSE06 band edges of the host in our DFT code (14 atoms): 24 s on 16 vCPUs (AMD EPYC).", "HSE06 relaxation of the host's own cell in our DFT code (14 atoms): 191 s on 8 vCPUs (Intel Xeon).", "HSE06 band edges of the host in our DFT code (14 atoms): 157 s on 8 vCPUs (Intel Xeon).", "HSE06 relaxation, with a search for lower states, in our DFT code, 5 runs (70 atoms): 2,031 to 4,408 s each on 8 vCPUs (Intel Xeon).", "DD-RSH-CAM single point, with a search for lower states, in our DFT code, 2 runs (70 atoms): 226 to 620 s each on 8 vCPUs (AMD EPYC).", "DD-RSH-CAM relaxation, with a search for lower states, in our DFT code, 7 runs (70 atoms): 625 to 9,758 s each on 8 vCPUs (AMD EPYC, Intel Xeon).", "DD-RSH-CAM band edges of the host in our DFT code (14 atoms): 86 s on 16 vCPUs (AMD EPYC).", "DD-RSH-CAM relaxation of the host's own cell in our DFT code (14 atoms): 487 s on 8 vCPUs (Intel Xeon).", "DD-RSH-CAM band edges of the host in our DFT code (14 atoms): 159 s on 8 vCPUs (AMD EPYC).", "HSE06 single point of a reference in our DFT code, 2 runs (1 to 2 atoms): 20 to 27 s each on 8 vCPUs (AMD EPYC).", "r²SCAN single point, with a search for lower states, in our DFT code, 5 runs (70 atoms): 41 to 215 s each on 8 vCPUs (AMD EPYC, Intel Xeon).", "r²SCAN single point of a reference in our DFT code, 2 runs (1 to 2 atoms): 4 s each on 8 vCPUs (AMD EPYC).", "G₀W₀ of the host in our DFT code (14 atoms): 18 s on 16 vCPUs (AMD EPYC).", "G₀W₀ of a doped supercell in our DFT code, 2 runs (70 atoms): 71 to 73 s each on 16 vCPUs (AMD EPYC)."]}